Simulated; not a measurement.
{"formula": "RbIn2NpBr6", "space_group": "R3", "property": "orbital make-up of the electronic states", "method": {"name": "r²SCAN+U (U = 1 eV on Np), with Löwdin's projections of the states", "program": "dft", "known_error": "We haven't tested it with a U on an f shell, and without a U another choice of orbitals often changes a share by 10 to 60% of itself, and typically moves a centre by 0.1 eV, or by 0.3 for an early metal's d and 0.7 for a metal's p."}, "notes": ["The DFT code projects the states on free atoms' orbitals, made orthogonal by Löwdin's method, and our own script averages over energy, so counts and shares are approximate.", "A shell's centre is the mean energy of the middle 80% of its filled states, over all its element's atoms, and its marks are the means around their 10% and 90% points. Its count includes its share of the bonds, so a formally empty shell has one too.", "Energies are from the valence-band top, and states are counted down to −12 eV, or −17 for Rb 4p, In 5s, In 5p, Np 6d and Br 4p. A shell may have gaps between its marks, so its centre is a mean and needn't be a level. Weight in a distant band can pull a mark far out, and the centre too.", "The U lowers the filled states of the shell that it acts on and raises the empty ones, so these figures depend on its size.", "In reality the 5f states of Np are much changed by spin–orbit coupling and by correlation, which are left out, so their figures are only a rough guide.", "The shares of the highest filled and the lowest empty state are means over any states that are degenerate with them. Those within 0.3 eV can differ, since a flatter band nearby can outweigh that state.", "The rest of the states lies in shells that aren't named, such as most elements' outer s, or in no orbital, as between the atoms. Most metals' empty p shells aren't projected on, so their neighbours' counts and shares take in part of that weight.", "The d shell of Np is wide enough to take in part of the neighbours' states, so its weight in the filled states can be too high.", "These states are calculated without spin–orbit coupling, which would split Br 4p, In 5p and Rb 4p.", "The remaining notes are on the crystal's structure and ground state.", "The ground state's moments on neptunium are the spins alone, without the orbital moments that spin–orbit coupling brings. The real moments on neptunium, and their order, may be quite different, or they may vanish.", "r²SCAN+U can choose the wrong magnetic order, or give one to a crystal that really has none."], "caution": "The crystal's structure or ground state is in some doubt; see the notes after the results.", "values": {"filled_shells": {"Rb 4p": {"electrons_per_atom": 6.0, "centre_eV": -10.48, "lower_mark_eV": -10.5, "upper_mark_eV": -10.4}, "In 5s": {"electrons_per_atom": 1.9, "centre_eV": -2.52, "lower_mark_eV": -4.5, "upper_mark_eV": -0.5}, "In 5p": {"electrons_per_atom": 0.8, "centre_eV": null, "lower_mark_eV": null, "upper_mark_eV": -1.6}, "Np 6d": {"electrons_per_atom": 1.7, "centre_eV": null, "lower_mark_eV": null, "upper_mark_eV": -2.0}, "Np 5f": {"electrons_per_atom": 4.2, "centre_eV": -0.37, "lower_mark_eV": -1.8, "upper_mark_eV": -0.1}, "Br 4p": {"electrons_per_atom": 5.4, "centre_eV": -2.45, "lower_mark_eV": -3.5, "upper_mark_eV": -1.5}}, "shares_within_0.3_eV_of_the_valence_band_top_percent": {"Np 5f": 80, "Br 4p": 15, "In 5s": 4, "In 5p": 1, "the rest": 1}, "shares_within_0.3_eV_of_the_conduction_band_bottom_percent": {"Np 5f": 95, "Br 4p": 2, "In 5p": 1, "the rest": 1}, "shares_of_the_highest_filled_state_percent": {"Np 5f": 37, "Br 4p": 34, "In 5s": 25, "Np 6d": 2, "In 5p": 1, "the rest": 1}, "shares_of_the_lowest_empty_state_percent": {"Np 5f": 96, "In 5p": 2, "Br 4p": 1, "the rest": 1}, "other_spins_edge_below_the_valence_band_top_eV": 0.27, "other_spins_edge_above_the_conduction_band_bottom_eV": 0.58, "top_and_bottom_have_opposite_spins": false}, "structure": {"cell": {"a": 8.285, "c": 20.694}, "sites": [["Rb", "3a", 0, 0, 0], ["In", "3a", 0, 0, 0.2094], ["In", "3a", 0, 0, 0.7205], ["Np", "3a", 0, 0, 0.5154], ["Br", "9b", 0.0658, 0.3459, 0.1092], ["Br", "9b", 0.0728, 0.681, 0.2756]], "relaxed_in": "r²SCAN+U (U = 1 eV on Np)", "starting_structure": "a calculated one from the Alexandria database"}, "ground_state": {"method": "r²SCAN+U", "program": "dft", "energy_above_hull_meV_per_atom": 50, "magnetic_order": "ferromagnetic", "kind_of_order_is_decided_in_this_method": false}, "notes_on_the_results": {"notes": ["Part of In 5p lies far down, among the s bands, which pull its lower mark down to −14.6 eV, and can pull its centre too, which comes out at −4.09 eV, so neither is given as a value.", "Part of Np 6d lies far down, among the s bands, which pull its lower mark down to −14.6 eV, and can pull its centre too, which comes out at −4.45 eV, so neither is given as a value.", "The highest energy at which Rb 4p holds most of the states is −10.44 eV, and the next band begins 5.75 eV above that.", "The remaining notes are on the crystal's structure and ground state.", "The magnetic order is undecided, since the lowest states are too close to rank with confidence. The spins lie 8.3 Å or more apart and hardly couple, so they would be paramagnetic at all but the lowest temperatures.", "The gap depends on the order: in r²SCAN+U and on the same k-points, another state, with opposed spins and no net moment, has a gap that is 0.06 eV wider.", "The electrons with a U may settle in several states, and this is the lowest that a search found in this cell."]}, "run_times": {"this_property": ["r²SCAN+U single point with density of states (10 atoms, 4×4×4 k-mesh, 8×8×8 k-mesh for the density of states, spin-polarised): 75 s on 16 vCPUs (Intel Xeon)."]}}